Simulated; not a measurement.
{"formula": "SrGaAlTe4", "space_group": "P4/nbm", "property": "dielectric response", "method": {"name": "r²SCAN perturbation theory for the field, and r²SCAN+rVV10 finite displacements for the vibrations, at 0 K", "program": "dft", "known_error": "In our tests against measurements, in r²SCAN, electronic permittivities of main-group and closed-shell compounds were typically 4% too high (65 crystals), and static ones under 20 were 4% off (85, mostly measured at room temperature)."}, "notes": ["In our tests on crystals that have gaps under 1.5 eV and no Pb or Bi, the electronic permittivity was up to 40% off.", "The indices and the reflectance, at normal incidence, hold well below the gap and above the vibrations, and the polarisability is by Clausius and Mossotti's relation. A single permittivity is a mean over directions, and the single index and the reflectance follow from the mean electronic permittivity. The principal indices are listed lowest first, and the birefringence is their spread.", "Tensors have x along a and y in the plane of a and b, and a Born tensor is that of the atom at its site's listed position, with a row for each direction of the field.", "The listed frequencies are harmonic, at Γ and transverse, with each degenerate set given once. Stability away from Γ wasn't calculated.", "The values leave out spin–orbit coupling.", "The remaining notes are on the crystal's structure and ground state.", "Without spin–orbit coupling, a narrow gap in r²SCAN+rVV10 of a compound of Sb, Te, Hg or Tl can be too wide as well as too narrow.", "With spin–orbit coupling a gap in r²SCAN+rVV10 is usually too narrow, so it needn't be nearer the real one than the gap without."], "caution": "Some of these results are doubtful; see the notes after them.", "structure": {"origin_choice": 2, "cell": {"a": 8.263, "c": 6.711}, "sites": [["Sr", "2a", 0.25, 0.25, 0], ["Ga", "2c", 0.75, 0.25, 0], ["Al", "2d", 0.75, 0.25, 0.5], ["Te", "8m", 0.076, 0.924, 0.2503]], "relaxed_in": "r²SCAN+rVV10", "starting_structure": "a calculated one, made by putting other elements into a structure from the Materials Project or the Crystallography Open Database and relaxing it with the learned potential PET-OMat"}, "values": {"static_permittivity": 11.1, "electronic_permittivity": 7.27, "ionic_permittivity": 3.83, "refractive_index": 2.7, "principal_refractive_indices": [2.578, 2.578, 2.916], "birefringence": 0.339, "reflectance_below_the_gap": 0.21, "electronic_polarisability_Å3_per_formula_unit": 37.0, "static_permittivity_tensor": [[10.3, 0, 0], [0, 10.3, 0], [0, 0, 12.7]], "electronic_permittivity_tensor": [[6.65, 0, 0], [0, 6.65, 0], [0, 0, 8.51]], "born_charges_e": [{"site": "Sr", "mean": 2.54, "tensor": [[2.96, 0, 0], [0, 2.96, 0], [0, 0, 1.7]]}, {"site": "Ga", "mean": 2.45, "tensor": [[2.21, 0, 0], [0, 2.21, 0], [0, 0, 2.93]]}, {"site": "Al", "mean": 2.7, "tensor": [[1.99, 0, 0], [0, 1.99, 0], [0, 0, 4.12]]}, {"site": "Te", "mean": -1.92, "tensor": [[-1.79, 0.23, -0.14], [0.23, -1.79, 0.14], [-0.12, 0.12, -2.19]]}], "infrared_active_frequencies_cm-1": [68, 76, 77, 111, 113, 186, 206, 287, 332], "permittivity_that_each_adds": [0.01, 0.35, 0.36, 1.48, 0.02, 0.16, 0.74, 0.42, 0.3], "other_optical_frequencies_cm-1": [43, 58, 58, 61, 74, 79, 84, 88, 90, 104, 113, 121, 128, 147, 147, 192, 204, 302, 323], "highest_polar_longitudinal_frequency_cm-1": 352}, "ground_state": {"method": "r²SCAN+rVV10", "program": "dft", "energy_above_hull_meV_per_atom": 1, "magnetic_order": "none"}, "notes_on_the_results": {"notes": ["The least direct gap is only 1.21 eV in r²SCAN+rVV10, whose gaps are usually too narrow, so the electronic permittivity and the figures that grow with it may be too large. In our tests r²SCAN's ε∞ was 7% above measurement in GaAs, but 29% in Cu₂O, whose band edge has d states.", "Of the 3.83 that the ions add to the mean permittivity, 1.48 comes from the vibration at 111 cm⁻¹ (kinetic energy 56% Sr and 43% Te), 0.74 from that at 206 cm⁻¹ (73% Ga and 21% Te) and 0.42 from that at 287 cm⁻¹ (83% Al and 14% Te). The lowest vibration that adds 0.1 or more is at 76 cm⁻¹ (73% Sr and 18% Te), and adds 0.35. The polar vibrations' mean frequency, weighted by what each adds and taken over inverse squares, is 119 cm⁻¹.", "The lowest optical vibration's kinetic energy is 51% Sr and 49% Te, and the highest one's 86% Al.", "The structure's symmetry forbids piezoelectricity."]}, "run_times": {"this_property": ["r²SCAN+rVV10 finite-difference Γ-point phonons with their ground state (14 atoms, 54 k-points): 92 s on 16 vCPUs (AMD EPYC).", "r²SCAN DFPT permittivity and Born charges with their ground state (14 atoms, 54 k-points, 250-point k-mesh for the density and further k-points of its own for the field's response): 87 s on 16 vCPUs (AMD EPYC).", "Together these used 48 vCPU-minutes."]}}